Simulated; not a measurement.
{"formula": "Na5CrCl8", "space_group": "Cmmm", "property": "magnetocrystalline anisotropy and orbital moments", "method": {"name": "r²SCAN with spin–orbit coupling, in the projected form, by second variation", "program": "dft", "known_error": "On insulators with first-row d³ or high-spin d⁵ ions in our tests, it missed the measured anisotropy by up to 0.35 meV per magnetic atom. On eight of those in the DFT code, second variation missed by up to 0.13 meV, which was half of that crystal's measured value, and gave the wrong sign for one with a tiny anisotropy. r²SCAN has no unique form for spins that can tilt. On 60 random magnets with small cells, in the DFT code but with older PAW data and coarser k-meshes, the spin–orbit part in its multicollinear form, which we trust less, differed from the projected form's by a median of 21%, and had the other sign for 6. In the projected form, second variation came within 10% of self-consistent runs for 56 of the 58 of those that had both."}, "notes": ["These values belong to the calculated collinear order, which may well not be the real one, and another order would have others.", "The anisotropy is for 0 K, and includes the dipolar energy. We haven't tested the orbital moments against measurements.", "The remaining notes are on the crystal's structure and ground state.", "In our tests on five chlorides and bromides, the gap in r²SCAN with a U was up to 1.5 eV too narrow.", "r²SCAN+U+rVV10 can choose the wrong magnetic order, or give one to a crystal that really has none."], "caution": "Some of these results are doubtful; see the notes after them.", "structure": {"cell": {"a": 7.763, "b": 10.914, "c": 7.816}, "sites": [["Na", "2a", 0, 0, 0], ["Na", "8m", 0.25, 0.25, 0.2427], ["Cr", "2d", 0, 0, 0.5], ["Cl", "4i", 0, 0.2505, 0], ["Cl", "4j", 0, 0.2187, 0.5], ["Cl", "8o", 0.2173, 0, 0.287]], "relaxed_in": "r²SCAN+U+rVV10 (U = 1 eV on Cr)", "starting_structure": "a calculated one, made by putting other elements into a structure from the Materials Project or the Crystallography Open Database and relaxing it with the learned potential PET-OMat"}, "values": {"anisotropy_constant_MJ_per_m3": 0.0001, "anisotropy_energy_meV_per_magnetic_atom": 0.0003, "easy_axis": "b", "hard_axis": "c", "direction_is_clear_of_the_known_error": false, "spin_magnetisation_T": 0.11, "orbital_moments_μB": {"spins along b": {"Cr": -0.015}, "spins along a": {"Cr": -0.017}}}, "ground_state": {"method": "r²SCAN+U+rVV10", "program": "dft", "energy_above_hull_meV_per_atom": 12, "magnetic_order": "ferromagnetic", "kind_of_order_is_decided_in_this_method": false}, "notes_on_the_results": {"notes": ["Spin–orbit coupling is added to the collinear state by second variation. In r²SCAN the spin moments within atomic spheres are Cr 2.72 μB. This calculation leaves out the U, so its moments and gap differ from the ground state's. Without spin–orbit coupling, and on a rough k-mesh, the gap is about 2.9 eV.", "The easiest direction comes out as b. Spins along a cost 0.0003 meV per magnetic atom more, and along c, the hardest, 0.0026. The barrier between the first two is K = 0.0001 MJ/m³. K is less than semilocal functionals usually miss by in an insulator, so which direction is easier isn't settled.", "In meV per magnetic atom, the energy along a less that along b is made of −0.0005 from spin–orbit coupling in second variation and +0.0008 from the dipolar fields between the atoms (without a sample's shape). Half the change in each element's spin–orbit energy is Na −0.0001, Cr −0.0029, Cl +0.0022. That splits what two elements cause together equally between them, and would add up to the first part if second order were exact.", "Orbital moments are means over a site's atoms, projected on orthogonalised (Löwdin) atomic orbitals, in second variation, and positive where parallel to the atom's spin.", "The anisotropy field 2|K|/M would be 0.0031 T and the hardness 0.12, but no field, magnetic hardness or energy product is given as a value, since K's sign isn't settled.", "The elements' parts nearly cancel, so second variation may be far off a self-consistent result.", "The dipolar part is summed over the spin density of the run without spin–orbit coupling. It leaves out each atom's field on itself, taking an atom to be all the points that lie nearest to it. With touching spheres as the atoms, it would be +0.0011 meV per magnetic atom, in place of +0.0008.", "In its projected form, r²SCAN sees the spin density only along the direction that is being tested, so a tilt of the spins away from that direction has no exchange field.", "By the DFT code's own check, second variation's spin–orbit part may be off even in sign, through terms of higher order in the coupling or too coarse a k-mesh.", "The finest k-mesh has 256 points, with a smearing of 0.05 eV. The directions are compared by their free energies at that smearing. The PAW data and the cutoff, of 528 eV, are the defaults of the DFT code.", "The remaining notes are on the crystal's structure and ground state.", "The magnetic order is undecided, since the lowest states are too close to rank with confidence."]}, "run_times": {"this_property": ["r²SCAN single point (14 atoms, 32 k-points, spin-polarised): 19 s on 4 vCPUs (Intel Xeon).", "NumPy and SciPy, dipolar sum over the spin density: 16 s on 4 vCPUs (Intel Xeon).", "r²SCAN single point with force-theorem magnetic anisotropy, continued from the converged state, 2 runs (14 atoms, 32 k-points, spin-polarised): 56 s and 1.7 min (256-point k-mesh for the non-self-consistent bands) on 4 vCPUs (Intel Xeon).", "Together these used 13 vCPU-minutes."]}}